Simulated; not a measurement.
{"formula": "GaAl3O6", "space_group": "P-1", "property": "point defect", "of": {"defect": "Si on Ga's site"}, "method": {"name": "r²SCAN supercell at one k-point, searched from several starting structures in PBEsol, corrected for its size, and set against HSE06's band edges, with the energies of the states that are stable or nearly so from a larger supercell of 240 atoms", "program": "VASP 6.6.1, with our DFT code for the band edges and the permittivity, and pydefect 0.10.1 for the correction", "known_error": "Twenty donors' levels were 0.15 eV from measured ones on average, but the seven deeper than 0.1 eV were 0.4 off and the worst 1.4; formation energies were 0.5 eV off for Schottky and Frenkel pairs, nearly all in halides, and a like calculation of neutral oxygen vacancies was 0.8 eV off; those tests had no larger supercell."}, "notes": ["Charges from +1 to −1 were calculated, in a supercell of 120 atoms whose images lie 10.2 Å apart. There, at one mean-value k-point, away from Γ, VASP relaxed 13 defect structures with PBEsol, and then, with r²SCAN, the best at each charge that the defect held. A relaxation stops, often at its first step in the second functional, once it is predicted to gain under 4 meV more in the first or 8 meV in the second, and that gain is counted. One that runs out of steps may have up to 50 meV left. The size correction (after Kumagai and Oba) uses a static permittivity of 8.2 to 9.6 by axis.", "The remaining notes are on the crystal's structure and ground state.", "The gap in r²SCAN is typically 20 to 30% too narrow, by our tests."], "caution": "Some of these results are doubtful; see the notes after them.", "values": {"host_band_gap_eV": 5.76, "stable_charges": [1, 0], "further_charges_may_be_stable": true, "transition_levels": [{"charges": "+1/0", "above_valence_band_eV": null, "below_conduction_band_eV": null}], "formation_energy_with_fermi_level_at_valence_band_top_eV": {"+1": -3.04, "0": null, "-1": 9.22}, "formation_energy_with_fermi_level_in_mid_gap_eV": -0.16, "growth_for_these_energies": {"favours_the_defect": "most", "chemical_potentials_from_elements_at_0_K_eV": {"Si": -2.4, "Ga": -0.18}, "in_equilibrium_with": ["the phases into which the crystal would decompose, in its place", "solid Al₂O₃ from the Materials Project", "solid GaO from our own calculations", "solid Al₂SiO₅ from the Materials Project"]}, "unpaired_electrons": {"+1": 0, "0": 1}}, "structure": {"cell": {"a": 5.67, "b": 5.864, "c": 6.13, "alpha": 76.17, "beta": 76.28, "gamma": 89.99}, "sites": [["Ga", "2i", 0.2041, 0.2051, 0.181], ["Al", "2i", 0.2035, 0.7043, 0.1822], ["Al", "2i", 0.3173, 0.0799, 0.6822], ["Al", "2i", 0.3179, 0.579, 0.6813], ["O", "2i", 0.1093, 0.3299, 0.6803], ["O", "2i", 0.1165, 0.8329, 0.6678], ["O", "2i", 0.2577, 0.5078, 0.003], ["O", "2i", 0.2586, 0.9907, 0.0034], ["O", "2i", 0.433, 0.6613, 0.3453], ["O", "2i", 0.4389, 0.1643, 0.3518]], "relaxed_in": "r²SCAN", "starting_structure": "an ordered model of a disordered alloy, made by putting other elements into a structure from the Materials Project or the Crystallography Open Database and relaxing it with the learned potential PET-OMat"}, "ground_state": {"method": "r²SCAN", "program": "our DFT code", "energy_above_hull_meV_per_atom": 12, "magnetic_order": "none"}, "notes_on_the_results": {"notes": ["Aligned by the mean electrostatic potential, HSE06's valence-band top lies 0.90 eV below r²SCAN's, and its conduction-band bottom 0.22 eV above r²SCAN's, whose gap is 4.64 eV with the supercell's settings. Unless it is said below, a deep level stays put while those edges move, so its depth changes by that edge's shift.", "With r²SCAN, VASP also relaxed the states that are stable or nearly so in a larger supercell, of 240 atoms whose images lie 14.1 Å apart, and corrected them likewise. That changed their energies by −0.02 eV at +1, +0.07 eV at 0 with the electron trapped and +0.03 eV at 0 with the electron trapped in another way. The results include those changes, while the structures, the relaxation that follows a capture and any other state's energy are the first cell's. Counting from the valence-band top, the first cell alone gave (+1/0) at 5.49 eV. Not all of that is settled.", "It isn't known whether the defect can turn negative.", "At a charge of +1, it has 4 O at 1.64 to 1.67 Å, where Ga had 4 O at 1.82 to 1.86 Å. At a charge of 0 the defect has the localised electron. 37% of its orbital is on one Ga, with 38% in all on three O nearby. The Ga's 4 bonds to O, of 1.83 to 1.86 Å, lengthen by between 0.06 and 0.11 Å. The Ga moves 0.23 Å relative to those neighbours.", "These energies put the crystal 12 meV per atom above its competing phases of other formulas, which is within the functional's error, so it is taken as level with them, which narrows the chemical potentials' range or fixes them.", "The following capture's numbers are only for information, and aren't settled, since the energy of one of its two charges isn't. At a charge of 0 the defect can capture a hole from the valence-band top, which frees 5.58 eV. The atoms then move, by 2.9 amu^½ Å in mass-weighted distance, and give 1.98 eV to phonons, so the emission peaks at 3.60 eV. Of that relaxation, 0.35 eV is the correction for the cell's size, mostly for the ions' polarisation beyond it. The motion and its forces are only those within the cell. By the forces that set off that motion, the phonons' mean energy is 74 meV, and so the Huang–Rhys factor is 27. That makes the band 0.90 eV wide at half its height in the cold, and 0.96 eV at 300 K. The two states' parabolas cross 1.6 eV up, which is the classical barrier to capture without light. Any error in HSE06's gap passes into these energies.", "At a charge of −1 the extra electrons spread widely from each of the search's usual starting structures that settled in PBEsol, whose conduction band lies too low. So four distorted starting structures were relaxed again at a k-point where that band lies 0.88 eV higher. The lowest structure that kept those electrons localised was relaxed in r²SCAN at the usual k-point, and kept them there too.", "At a charge of 0 the electron is loosely trapped. In our tests such ones came out up to 1.1 eV deeper than in HSE06, so that charge's energy and levels aren't settled.", "These numbers aren't settled, and are only for information. With the Fermi level at the valence-band top, the formation energy came out at 2.54 eV at a charge of 0. A localised carrier's energy is from an orbital of the distorted cell without it, and moves with its band edge from r²SCAN to HSE06. Counted from the valence-band top, the runs put the level (+1/0) at 5.58 eV.", "O₂ is taken as no richer than at 1000 K and 1 bar, and all else is at 0 K. With the Fermi level less than 3.04 eV above the valence-band top its energy is below zero, so it would form until it had pushed the Fermi level back.", "Only the nearest neighbours are listed, so longer bonds may be left out. HSE06 often makes so wide a gap too narrow, by a few tenths of an eV or, in the widest, by over 2 eV, so levels may lie further from one edge or both than is given, and one just inside the true gap may be missed. The edges' error also passes into the formation energies of charged states, and of those with a shallow or localised carrier."]}, "run_times": {"this_property": ["Our DFT code, r²SCAN single point (20 atoms, 48 k-points): 9 s on 4 vCPUs (Intel Xeon 6975P-C).", "Our DFT code, HSE06 single point with band energies (20 atoms, 36 k-points, bands at 6 k-points): 82 s on 16 vCPUs (AMD EPYC).", "Our DFT code, r²SCAN single point with band energies (20 atoms, 100 k-points, bands at 4 k-points): 10 s on 4 vCPUs (AMD EPYC 9R45).", "Our DFT code, r²SCAN DFPT Γ-point phonons, permittivity and Born charges with their ground state (20 atoms, 48 k-points, further k-points of its own for the field's response): 4 s on one H100 GPU.", "pydefect, finite-size charge corrections, 22 runs: 2 to 5 s each on 4 vCPUs, summing to 60 s.", "Its runs, timed or not, include those on the perfect crystal, and any on an element, but not those behind its hull of competing phases."]}}